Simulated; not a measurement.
{"formula": "Sc3FeRu4", "space_group": "P4/mmm", "property": "magnetic ground state among collinear orders", "method": {"name": "r²SCAN", "program": "dft", "known_error": "On metals of V to Ni other than oxides and halides in our tests, it told rightly whether a magnet has a net moment or is an antiferromagnet in 82 of 96, made strong magnets' net moments 14% too large on average, and gave moments to 13 of 22 that have no magnetic order. Its competing phases and elements may have used any of our builds. Put on one zero, their energies agreed within 0.13 meV per atom in nine of ten, but about one magnetic run in fifty ended in another state."}, "notes": ["The moments are spins alone, and a site's is that within a sphere whose radius is about 0.4 of its atom's shortest bond.", "A label such as Ru2 counts that element's sites, in the structure's order.", "r²SCAN puts the magnetic metals Cr, Fe and Co too low in energy beside many of their compounds, so one that has been made can seem unstable, most of all where that element is among its competing phases.", "Plain r²SCAN's moments in the antiferromagnetic metals that we tested were about right where the measured ones are large, but 1 to 2 μB too high where those are about 2 μB or less. Plain r²SCAN also gives moments, small or large, to many metals that have no magnetic order."], "caution": "Some of these results are doubtful; see the notes after them.", "structure": {"cell": {"a": 3.141, "c": 12.55}, "sites": [["Sc", "1a", 0, 0, 0], ["Sc", "2g", 0, 0, 0.256], ["Fe", "1b", 0, 0, 0.5], ["Ru", "2h", 0.5, 0.5, 0.1291], ["Ru", "2h", 0.5, 0.5, 0.3898]], "relaxed_in": "r²SCAN", "starting_structure": "a calculated one from the Alexandria database"}, "values": {"magnetic_order": "antiferromagnetic", "kind_of_order_is_decided_in_this_method": true, "net_moment_μB_per_formula_unit": 0.0, "site_moments_μB": {"Fe": [3.25, -3.25], "Ru2": [0.33, -0.33]}, "list_of_orders": [{"order": "the ground state's order (spins opposed in half of the Fe–Fe pairs at 3.14 Å, half at 4.44 Å and all at 12.55 Å)", "energy_meV_per_magnetic_atom": -57}, {"order": "spins opposed in half of the Fe–Fe pairs at 3.14 Å, half at 4.44 Å and half at 12.55 Å", "energy_meV_per_magnetic_atom": -54}, {"order": "spins opposed in half of the Fe–Fe pairs at 3.14 Å, half at 4.44 Å and none at 12.55 Å", "energy_meV_per_magnetic_atom": -46}, {"order": "spins opposed in none of the Fe–Fe pairs at 3.14 Å, none at 4.44 Å and all at 12.55 Å", "energy_meV_per_magnetic_atom": -26}, {"order": "parallel spins", "energy_meV_per_magnetic_atom": 0}, {"order": "spins opposed in all of the Fe–Fe pairs at 3.14 Å, none at 4.44 Å and all at 12.55 Å", "energy_meV_per_magnetic_atom": 132}]}, "ground_state": {"method": "r²SCAN", "program": "dft", "energy_above_hull_meV_per_atom": 53}, "notes_on_the_results": {"notes": ["By their coarse meshes of k-points, the list's energies can be several meV off.", "Spins are opposed in half of the Fe–Fe pairs at 3.14 Å and in half at 4.44 Å. The spins form (112) layers 2.1 Å apart, two up and two down.", "This is the lowest state found from 11 collinear starts. The list's distances and energies, per Fe, are from rougher runs with fewer k-points, on the structure relaxed from parallel spins. With the two compared states relaxed and with the full k-points, this state lies 58 meV per Fe below parallel spins. The list leaves out further states, from +99 up.", "By our own fit to the orders' energies, the couplings compete. So a non-collinear order, which this search leaves out, may be lower.", "In its magnetic order, a distortion shifts atoms by up to 0.03 Å, which is averaged out in the structure that is given."]}}